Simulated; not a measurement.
{"formula": "SrCaCuAl", "space_group": "R3m", "property": "magnetic moments under pressure", "method": {"name": "r²SCAN+rVV10, from cells of slightly less and more volume with the shape and atoms relaxed, at 0 K", "program": "dft", "known_error": "In our tests of r²SCAN on three strongly magnetic metals, the net moment's fall with pressure was within 12% of the measured one in two of them, but three times too small in YFe₂, and in 29 crystals whose d ln m/d ln V was 1 or more, another meta-GGA found no magnetic order in half, and typically differed by a factor of two in the rest."}, "notes": ["Its molecules, chains or layers are only weakly bound to one another, so the modulus, and any slope per GPa, is rough."], "caution": "Some of these results are doubtful; see the notes after them.", "values": {"log_moment_slope_with_log_volume": null, "hydrostatic_bulk_modulus_GPa": 22.4}, "structure": {"cell": {"a": 4.339, "c": 22.881}, "sites": [["Sr", "3a", 0, 0, 0], ["Ca", "3a", 0, 0, 0.1757], ["Cu", "3a", 0, 0, 0.4276], ["Al", "3a", 0, 0, 0.7606]], "relaxed_in": "r²SCAN+rVV10", "starting_structure": "a calculated one from the Alexandria database"}, "ground_state": {"method": "r²SCAN+rVV10", "program": "dft", "energy_above_hull_meV_per_atom": 80, "magnetic_order": "ferromagnetic", "kind_of_order_is_decided_in_this_method": false}, "notes_on_the_results": {"notes": ["With 2% less and more volume (steps of 0.02 in ln V), and the shape and atoms relaxed, in the same magnetic order, the pressure changes by +0.47 and −0.43 GPa, which is a bulk modulus of 22.4 GPa. Each 1% of volume changes a by 0.16% and c by 0.69%.", "The integral of the spin density's size, which is 0.11 μB per atom, changes by +3.13% when squeezed and by −0.52% when stretched. Those make no single slope, as where the spin state changes. The squeezed side alone gives a d ln m/d ln V of −1.56 and the stretched side −0.26, and neither counts as a result.", "The remaining notes are on the crystal's structure and ground state.", "The magnetic order is undecided, since no order with opposed spins was tried. DFT often gives a metal weak moments that the real one lacks, so this one's may not be real."]}, "run_times": {"this_property": ["r²SCAN+rVV10 relaxation in a fixed cell, 5 runs (4 atoms, 2,025 k-points, spin-polarised): from 56 s (2 steps) to 2.8 min (4 steps) on 16 vCPUs (Intel Xeon), summing to 7.9 min."]}}